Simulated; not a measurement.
{"formula": "CaAg2SnS4", "space_group": "I-42m", "property": "piezoelectric response", "method": {"name": "r²SCAN+rVV10, from the Berry phases and stresses of strained cells, the Born charges and the vibrations at Γ, at 0 K, with the response to a field in r²SCAN", "program": "dft", "known_error": "In our tests of r²SCAN on three crystals like wurtzite, d₃₃ was 2 to 20% from the measured one, and a soft crystal's coefficients, or those whose electrons' and atoms' parts largely cancel, can be much further off."}, "notes": ["The coefficients are the independent ones of one domain, in Voigt's notation, with x along a and y in the plane of a and b. e is for a held strain, and d for a free crystal. Both change sign in the inverted crystal.", "The values leave out spin–orbit coupling.", "The remaining notes are on the crystal's structure and ground state.", "r²SCAN+rVV10 puts Cu's and Ag's filled d levels too high, so such a compound's gap is typically 0.6 to 1.1 eV too narrow, and can close."], "values": {"largest_longitudinal_e_C_per_m2": 0.45, "largest_longitudinal_d_pC_per_N": 18.9, "largest_shear_d_pC_per_N": 53.1, "size_of_hydrostatic_d_pC_per_N": 0.0, "largest_longitudinal_g_mV_m_per_N": 209, "largest_thickness_coupling_k2_percent": 3.7, "largest_shear_thickness_coupling_k2_percent": 17.6, "largest_clamped_film_e31f_C_per_m2": 0.68, "largest_harvesting_figure_GPa": 5.8, "e_C_per_m2": {"e14": -0.29, "e36": -0.59}, "d_pC_per_N": {"d14": -22.5, "d36": -53.1}, "elastic_constants_GPa": {"C11": 70.5, "C12": 63.9, "C13": 48.5, "C33": 43.9, "C44": 13.0, "C66": 11.1}}, "structure": {"cell": {"a": 6.18, "c": 10.523}, "sites": [["Ag", "4d", 0, 0.5, 0.25], ["Ca", "2a", 0, 0, 0], ["Sn", "2b", 0, 0, 0.5], ["S", "8i", 0.2267, 0.2267, 0.3711]], "relaxed_in": "r²SCAN+rVV10", "starting_structure": "a calculated one, made by putting other elements into a structure from the Materials Project or the Crystallography Open Database and relaxing it with the learned potential PET-OMat"}, "ground_state": {"method": "r²SCAN+rVV10", "program": "dft", "energy_above_hull_meV_per_atom": 80, "magnetic_order": "none"}, "notes_on_the_results": {"notes": ["The longitudinal e is largest in size along (x, y, z) = (0.58, 0.58, 0.58), at −0.45 C/m². Of that, +0.54 comes from the electrons with the atoms held, and −0.99 from the atoms' shifts.", "A plate's most nearly longitudinal thickness vibration has a coupling k² of up to 3.7%, with the plate's normal along (x, y, z) = (0.54, 0.54, 0.64). Along it, the static permittivity with the cell held is 8.5, and the stiffness against stretching is 71 GPa. A shear thickness vibration's k² is up to 17.6%, with the normal along (x, y, z) = (0.72, 0.00, 0.69). Its motion is along (x, y, z) = (0.00, 1.00, 0.00), with an e of 0.44 C/m² in size and a stiffness at zero field of 12.0 GPa. The static permittivity along that normal is 8.5.", "In a film that its substrate holds in the plane, the transverse coefficient e₃₁,f, which is the charge on its faces for a stretch in the plane, is up to 0.68 C/m² in size, with the film's normal along (x, y, z) = (0.55, 0.55, 0.63). With that normal, e₃₁,f is +0.68 C/m² for a stretch along (x, y, z) = (0.71, −0.71, 0.00), against +0.43 for one across that. Of the +0.68, −0.68 comes from the electrons with the atoms held, and +1.36 from the atoms' shifts. The harvesting figure e₃₁,f²/ε is up to 5.8 GPa, with the normal along (x, y, z) = (0.55, 0.55, 0.62), where the film's relative permittivity is 9.0.", "In size, the largest longitudinal d is 18.9 pC/N, along (x, y, z) = (0.58, 0.58, 0.58). The largest voltage coefficient g of a plate with electrodes on its faces, which is d over the free crystal's permittivity, both along its normal, is 209 mV m/N, along (x, y, z) = (0.59, 0.59, 0.54). The largest shear coefficient of any cut is 53.1 pC/N in size, with the field along c, and the shear in the plane normal to the field. The crystal isn't polar, so an equal pressure on all sides gives no polarisation."]}, "run_times": {"this_property": ["r²SCAN+rVV10 finite-difference Γ-point phonons with their ground state (8 atoms, 5×5×5 k-mesh): 70 s on 16 vCPUs (Intel Xeon).", "r²SCAN DFPT permittivity and Born charges with their ground state (8 atoms, 5×5×5 k-mesh, further k-points of its own for the field's response): 24 s on 16 vCPUs (Intel Xeon).", "r²SCAN+rVV10 single point with Berry-phase polarisation, 5 runs (8 atoms, 6×6×6 k-mesh): 10 to 27 s each on 4 vCPUs, summing to 85 s.", "Together these used 31 vCPU-minutes."]}}